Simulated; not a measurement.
{"formula": "V3Ni2N", "space_group": "P4_132", "property": "magnetic moments under pressure", "method": {"name": "r²SCAN, from cells of slightly less and more volume with the shape and atoms relaxed, at 0 K", "program": "dft", "known_error": "In our tests of r²SCAN on three strongly magnetic metals, the net moment's fall with pressure was within 12% of the measured one in two of them, but three times too small in YFe₂, and in 29 crystals whose d ln m/d ln V was 1 or more, another meta-GGA found no magnetic order in half, and typically differed by a factor of two in the rest."}, "caution": "Some of these results are doubtful; see the notes after them.", "values": {"log_moment_slope_with_log_volume": null, "hydrostatic_bulk_modulus_GPa": 241}, "structure": {"cell": {"a": 6.358}, "sites": [["V", "12d", 0.125, 0.2051, 0.4551], ["Ni", "8c", 0.0694, 0.0694, 0.0694], ["N", "4a", 0.375, 0.375, 0.375]], "relaxed_in": "r²SCAN", "starting_structure": "a calculated one from the Alexandria database"}, "ground_state": {"method": "r²SCAN", "program": "dft", "energy_above_hull_meV_per_atom": 53, "magnetic_order": "antiferromagnetic", "kind_of_order_is_decided_in_this_method": false}, "notes_on_the_results": {"notes": ["With 2% less and more volume (steps of 0.02 in ln V), and the shape and atoms relaxed, in the same magnetic order, the pressure changes by +5.13 and −4.50 GPa, which is a bulk modulus of 241 GPa.", "The moments are lost when squeezed, so no slope is given. From the squeezed cell to the stretched one, the integral of the spin density's size is 0.000, 0.126 and 0.219 μB per atom.", "Its elastic constants didn't settle whether the structure is mechanically stable, and these results are for it with its symmetry kept.", "The remaining notes are on the crystal's structure and ground state.", "The magnetic order is undecided, since the lowest states are too close to rank with confidence. DFT often gives a metal weak moments that the real one lacks, so this one's may not be real."]}, "run_times": {"this_property": ["r²SCAN relaxation in a fixed cell, 6 runs (24 atoms, 500 k-points, spin-polarised): from 3.6 min (2 steps) to 7.1 min (3 steps) on 16 vCPUs (Intel Xeon), summing to 33 min."]}}